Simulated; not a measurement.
{"formula": "Cu3NbTe2Se2", "space_group": "Cmm2", "property": "band gap under pressure", "method": {"name": "r²SCAN+rVV10, from cells of slightly less and more volume with the shape and atoms relaxed, at 0 K", "program": "dft", "known_error": "In our tests of r²SCAN on nine mostly stiff crystals without moments, the gap's dE/d ln V was on average 1.0 eV from the measured one and its dE/dP 7 meV per GPa, though a soft crystal's error per GPa can be many times that."}, "notes": ["The slopes leave out spin–orbit coupling, which can change them.", "The remaining notes are on the crystal's structure and ground state.", "r²SCAN+rVV10 puts Cu's and Ag's filled d levels too high, so such a compound's gap is typically 0.6 to 1.1 eV too narrow, and can close."], "values": {"gap_slope_with_pressure_meV_per_GPa": -29.2, "gap_slope_with_log_volume_eV": 1.17, "least_direct_gap_slope_with_log_volume_eV": 1.73, "hydrostatic_bulk_modulus_GPa": 40.1}, "structure": {"cell": {"a": 8.076, "b": 8.251, "c": 5.742}, "sites": [["Cu", "2a", 0, 0, 0], ["Cu", "4c", 0.25, 0.25, 0.4865], ["Nb", "2a", 0, 0, 0.4936], ["Te", "4d", 0.2685, 0, 0.7588], ["Se", "4e", 0, 0.2421, 0.2472]], "relaxed_in": "r²SCAN+rVV10", "starting_structure": "a calculated one from the Materials Project"}, "ground_state": {"method": "r²SCAN+rVV10", "program": "dft", "energy_above_hull_meV_per_atom": 2, "band_gap_eV": 1.11, "band_gap_with_spin_orbit_eV": 1.06, "magnetic_order": "none"}, "notes_on_the_results": {"notes": ["With 2% less and more volume (steps of 0.02 in ln V), and the shape and atoms relaxed, the pressure changes by +0.84 and −0.76 GPa, which is a bulk modulus of 40.1 GPa. Each 1% of volume changes a by 0.27%, b by 0.39% and c by 0.34%.", "The r²SCAN+rVV10 gap changes by −24 meV when squeezed and by +22 meV when stretched, so dE/d ln V is 1.17 eV and dE/dP is −29.2 meV per GPa.", "The least direct gap changes by −36 meV when squeezed and by +33 meV when stretched, so its dE/d ln V is 1.73 eV and its dE/dP is −43.1 meV per GPa."]}, "run_times": {"this_property": ["r²SCAN+rVV10 relaxation in a fixed cell, 6 runs (8 atoms, 200 k-points): from 14 s (1 step) to 34 s (4 steps) on 16 vCPUs (AMD EPYC), summing to 2.2 min.", "r²SCAN+rVV10 single point with band energies, 3 runs (8 atoms, 48 k-points, bands at 35 k-points): 21 to 22 s each on 4 vCPUs (AMD EPYC), summing to 65 s.", "Together these used 39 vCPU-minutes."]}}